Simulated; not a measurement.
{"formula": "InV2O5", "space_group": "Cmcm", "property": "magnetic moments under pressure", "method": {"name": "r²SCAN+U (U = 1 eV on V), from cells of slightly less and more volume with the shape and atoms relaxed, at 0 K", "program": "dft", "known_error": "In our tests of r²SCAN on three strongly magnetic metals, the net moment's fall with pressure was within 12% of the measured one in two of them, but three times too small in YFe₂, and in 29 crystals whose d ln m/d ln V was 1 or more, another meta-GGA found no magnetic order in half, and typically differed by a factor of two in the rest."}, "notes": ["The remaining notes are on the crystal's structure and ground state.", "r²SCAN+U can choose the wrong magnetic order, or give one to a crystal that really has none.", "A U can give moments to a compound with one d electron that really has none, as it does the metal SrVO₃, and VO₂, whose ions really pair."], "caution": "The crystal's structure or ground state is in some doubt; see the notes after the results.", "structure": {"cell": {"a": 3.654, "b": 10.014, "c": 10.604}, "sites": [["In", "4c", 0, 0.1879, 0.25], ["V", "8f", 0, 0.132, 0.5573], ["O", "4c", 0, 0.7869, 0.25], ["O", "8f", 0, 0.0456, 0.1071], ["O", "8f", 0, 0.3161, 0.0589]], "relaxed_in": "r²SCAN+U (U = 1 eV on V)", "starting_structure": "a calculated one from the Alexandria database"}, "values": {"log_moment_slope_with_log_volume": 0.34, "hydrostatic_bulk_modulus_GPa": 173}, "ground_state": {"method": "r²SCAN+U", "program": "dft", "energy_above_hull_meV_per_atom": 50, "magnetic_order": "ferromagnetic", "kind_of_order_is_decided_in_this_method": false}, "notes_on_the_results": {"notes": ["With 2% less and more volume (steps of 0.02 in ln V), and the shape and atoms relaxed, in the same magnetic order, the pressure changes by +3.63 and −3.28 GPa, which is a bulk modulus of 173 GPa. Each 1% of volume changes a by 0.20%, b by 0.33% and c by 0.47%.", "The integral of the spin density's size, which is 0.43 μB per atom, changes by −0.67% when squeezed and by +0.69% when stretched, so d ln m/d ln V is 0.34. The net moment doesn't change.", "The remaining notes are on the crystal's structure and ground state.", "The magnetic order is undecided, since the lowest states are too close to rank with confidence.", "The crystal comes out as a metal with its U, which suits insulators: a U favours moments, and an order of charges or orbitals that would open a gap can be missed."]}, "run_times": {"this_property": ["r²SCAN+U relaxation in a fixed cell, 6 runs (16 atoms, 450 k-points, spin-polarised): from 41 s (2 steps) to 66 s (5 steps) on 16 vCPUs (AMD EPYC), summing to 5.2 min."]}}